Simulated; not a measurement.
{"formula": "IrAgIn4", "space_group": "I4/mcm", "property": "orbital make-up of the electronic states", "method": {"name": "r²SCAN, with Löwdin's projections of the states", "program": "our DFT code", "known_error": "In our tests on 61 crystals, our DFT code and VASP agreed within 0.05 eV on a centre and 1 point on a share nine times in ten, but another choice of orbitals often changes a share by 10 to 60% of itself, and typically moves a centre by 0.1 eV, or by 0.3 for an early metal's d and 0.7 for a metal's p."}, "notes": ["Our DFT code projects the states on free atoms' orbitals, made orthogonal by Löwdin's method, and our own script averages over energy, so counts and shares are approximate.", "A shell's centre is the mean energy of the middle 80% of its filled states, over all its element's atoms, and its marks are the means around their 10% and 90% points. Its count includes its share of the bonds, so a formally empty shell has one too.", "Energies are from the Fermi level, and states are counted down to −12 eV, or −17 for In 5s and In 5p. A shell may have gaps between its marks, so its centre is a mean and needn't be a level. Weight in a distant band can pull a mark far out, and the centre too.", "Densities of states are of both spins, and are converged to about 5%, except beside narrow peaks and in dips. Those at the Fermi level are averaged over about 0.1 eV, so beside a steep edge they take in its tail.", "The rest of the states lies in shells that aren't named, such as most elements' outer s, or in no orbital, as between the atoms. Most metals' empty p shells aren't projected on, so their neighbours' counts and shares take in part of that weight.", "These states are calculated without spin–orbit coupling, which would split In 5p and Ir 5d."], "values": {"filled_shells": {"Ir 5d": {"electrons_per_atom": 8.2, "centre_eV": -2.52, "lower_mark_eV": -4.7, "upper_mark_eV": -1.0}, "Ag 4d": {"electrons_per_atom": 9.7, "centre_eV": -5.39, "lower_mark_eV": -6.2, "upper_mark_eV": -3.9}, "In 5s": {"electrons_per_atom": 1.2, "centre_eV": -5.49, "lower_mark_eV": -8.8, "upper_mark_eV": -1.5}, "In 5p": {"electrons_per_atom": 2.0, "centre_eV": -3.6, "lower_mark_eV": -7.8, "upper_mark_eV": -0.5}}, "states_at_the_fermi_level_per_eV_per_atom": 0.49, "mean_states_per_eV_per_atom_in_ranges_from_the_fermi_level": {"−1.5 to 0 eV": 0.45, "−0.3 to 0 eV": 0.49, "0 to 0.3 eV": 0.48, "0 to 1.5 eV": 0.36}, "shares_at_the_fermi_level_percent": {"In 5p": 55, "Ir 5d": 21, "In 5s": 16, "Ag 4d": 3, "the rest": 5}, "states_at_the_fermi_level_per_eV_per_atom_of_its_element": {"Ir 5d": 0.62, "Ag 4d": 0.081, "In 5s": 0.11, "In 5p": 0.4}}, "structure": {"cell": {"a": 6.677, "c": 11.411}, "sites": [["Ir", "4a", 0, 0, 0.25], ["Ag", "4c", 0, 0, 0], ["In", "16l", 0.162, 0.662, 0.1369]], "relaxed_in": "r²SCAN", "starting_structure": "a calculated one, made by putting other elements into a structure from the Materials Project or the Crystallography Open Database and relaxing it with the learned potential PET-OMat"}, "ground_state": {"method": "r²SCAN", "program": "our DFT code", "energy_above_hull_meV_per_atom": 52, "magnetic_order": "none"}, "notes_on_the_results": {"notes": ["Within 1.5 eV of the Fermi level the density of states, per eV and atom and averaged over about 0.1 eV, is highest (0.53) at +0.30 eV. Within 1.5 eV of the Fermi level it is lowest (0.24) at the upper end of that range."]}, "run_times": {"this_property": ["Our DFT code, r²SCAN single point with density of states (12 atoms, 6×6×6 k-mesh, 12×12×12 k-mesh for the density of states): 29 s on 16 vCPUs (AMD EPYC)."]}}